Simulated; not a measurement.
{"formula": "K3As", "space_group": "P6_3/mmc", "property": "electronic permittivity and Born charges", "method": {"name": "HSE06 perturbation theory, with the ions held, on the structure from r²SCAN+rVV10", "program": "dft", "known_error": "In our tests of HSE06 on 19 crystals without moments, the electronic permittivity was typically 2% from the measured one, and at worst 35% too low."}, "notes": ["The indices and the reflectance, at normal incidence, hold well below the gap and above the vibrations, and the polarisability is by Clausius and Mossotti's relation. A single permittivity is a mean over directions, and the single index and the reflectance follow from the mean electronic permittivity. The principal indices are listed lowest first, and the birefringence is their spread.", "Tensors have x along a and y in the plane of a and b, and a Born tensor is that of the atom at its site's listed position, with a row for each direction of the field. An element's sites are numbered in the structure's order.", "The structure's stability wasn't tested in HSE06."], "caution": "Some of these results are doubtful; see the notes after them.", "values": {"electronic_permittivity": 6.05, "refractive_index": 2.46, "principal_refractive_indices": [2.405, 2.405, 2.564], "birefringence": 0.159, "reflectance_below_the_gap": 0.178, "electronic_polarisability_Å3_per_formula_unit": 21.8, "electronic_permittivity_tensor": [[5.78, 0, 0], [0, 5.78, 0], [0, 0, 6.57]], "born_charges_e": [{"site": "K1", "mean": 0.88, "tensor": [[0.9, 0, 0], [0, 0.9, 0], [0, 0, 0.84]]}, {"site": "K2", "mean": 0.86, "tensor": [[0.83, 0, 0], [0, 0.83, 0], [0, 0, 0.93]]}, {"site": "As", "mean": -2.61, "tensor": [[-2.56, 0, 0], [0, -2.56, 0], [0, 0, -2.71]]}]}, "structure": {"cell": {"a": 5.748, "c": 10.164}, "sites": [["K", "2b", 0, 0, 0.25], ["K", "4f", "1/3", "2/3", 0.5816], ["As", "2c", "1/3", "2/3", 0.25]], "relaxed_in": "r²SCAN+rVV10", "starting_structure": "a measured one from the Crystallography Open Database"}, "ground_state": {"method": "r²SCAN+rVV10", "program": "dft", "energy_above_hull_meV_per_atom": 0, "magnetic_order": "none"}, "notes_on_the_results": {"notes": ["Where the gap without exact exchange is narrow or closed, as it is here, HSE06's electronic permittivity can be far off.", "The remaining notes are on the crystal's structure and ground state.", "At its size, the gap in r²SCAN+rVV10 is typically 20 to 40% too narrow, by our tests, and can be under half the real one."]}, "run_times": {"this_property": ["HSE06 single point (8 atoms, 48 k-points): 19 s on 16 vCPUs (Intel Xeon).", "HSE06 DFPT permittivity and Born charges with their ground state (8 atoms, 48 k-points, 600-point non-uniform k-mesh for the field's response in a reduced basis, 18-point k-mesh for the exact exchange in that response): 17 min on 32 vCPUs (Intel Xeon).", "Together these used 9.1 vCPU-hours."]}}